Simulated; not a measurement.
{"formula": "BaCuSi2P3", "space_group": "P2_1/m", "property": "surface energy and band edges", "of": {"face": "(1 0 -2)", "termination": "BaCu, with Si2P at 0.11 Å beneath it as cut"}, "method": {"name": "r²SCAN on a slab, with HSE06 for the band edges that are marked so", "program": "dft", "known_error": "In our tests on ten faces, ionisation energies were on average 0.4 eV off in HSE06 and 0.8 in r²SCAN, and up to 1.1 and 1.7 too low (MgO), and seven faces' affinities 0.3 and 0.4 eV off on average, and up to 0.9 and 1.2; the surface energy is untested."}, "notes": ["The band edges are the crystal's own, and leave out the face's states in the gap.", "The cut breaks 6.2 Ba–P (3.25 to 3.56 Å), 4.1 Cu–Si (2.85 Å) and 4.1 Si–P (2.27 Å) bonds per nm², for the two new faces together.", "The slab is bare and stoichiometric. A learned potential (PET-OMat) chose its cut and starting positions, from which r²SCAN relaxed it, with its middle held. A reconstruction may have been missed."], "values": {"surface_energy_J_per_m2": 0.61, "ionisation_energy_eV": 3.9, "electron_affinity_eV": 3.13, "ionisation_energy_hse06_eV": 4.08, "electron_affinity_hse06_eV": 2.95, "gap_at_face_eV": 0.65, "empty_surface_states_below_conduction_bottom_eV": 0.12, "tensile_surface_stress_averaged_over_directions_N_per_m": 0.6, "outer_atoms_move_out_from_slab_middle_A": {"Ba": -0.1, "Cu": -0.03}}, "structure": {"cell": {"a": 4.56, "b": 10.198, "c": 6.97, "beta": 109.24}, "sites": [["Ba", "2e", 0.2207, 0.25, 0.0088], ["Cu", "2e", 0.4138, 0.25, 0.5973], ["Si", "4f", 0.231, 0.559, 0.5274], ["P", "2e", 0.9147, 0.25, 0.3685], ["P", "4f", 0.3785, 0.5539, 0.2467]], "relaxed_in": "r²SCAN", "starting_structure": "a calculated one from the Open Quantum Materials Database", "slab": {"atoms": 84, "thickness_A": 19.0, "surface_cell": {"a": 9.48, "b": 10.2, "gamma": 90.0}}}, "ground_state": {"method": "r²SCAN", "program": "dft", "energy_above_hull_meV_per_atom": 9, "magnetic_order": "none"}, "notes_on_the_results": {"notes": ["The remaining notes are on the crystal's structure and ground state.", "At its size, the gap in r²SCAN is typically 20 to 40% too narrow, by our tests, and can be under half the real one."]}, "run_times": {"this_property": ["The learned potential PET-OMat, first guess at the structure, which DFT may not use (14 atoms): 8 s on 4 vCPUs (Intel Xeon).", "The learned potential PET-OMat, screening and relaxations of candidate slabs, 3 runs (at most 128 atoms): from 54 s (1 face) to 4.8 min (13 faces) on 16 vCPUs (Intel Xeon), summing to 6.8 min.", "r²SCAN relaxation in a fixed cell, 6 runs (cell with vacuum): from 19 s (28 atoms, 15 k-points, 6 steps) to 65 s (84 atoms, 9 k-points, 5 steps) on 16 vCPUs (AMD EPYC), summing to 4.0 min.", "r²SCAN single point, 10 runs: from 11 s (14 atoms, 140 k-points) to 54 s (84 atoms, 9 k-points, cell with vacuum) on 16 vCPUs (AMD EPYC), summing to 4.8 min.", "r²SCAN single point, 3 runs: from 15 s (14 atoms, 99 k-points) to 61 s (28 atoms, 8 k-points, cell with vacuum) on 4 vCPUs, summing to 94 s.", "r²SCAN single point with band energies, 3 runs (cell with vacuum): from 44 s (42 atoms, 21 k-points, bands at 18 k-points) to 82 s (42 atoms, 35 k-points, bands at 29 k-points) on 16 vCPUs (AMD EPYC), summing to 3.4 min.", "r²SCAN single point with band energies, 2 runs (14 atoms, bands at 1 k-point): 12 s (48 k-points) and 14 s (81 k-points) on 4 vCPUs (AMD EPYC).", "HSE06 single point with band energies (14 atoms, 48 k-points, bands at 2 k-points): 27 s on 16 vCPUs (AMD EPYC).", "HSE06 single point, 3 runs (cell with vacuum): from 9.7 min (28 atoms, 8 k-points) to 91 min (56 atoms, 4 k-points) on 16 vCPUs (AMD EPYC), summing to 1.9 h.", "Together these used 36 vCPU-hours.", "These runs were for 3 cuts of its faces together."]}}